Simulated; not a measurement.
{"formula": "C16H14N4O5", "space_group": "P-1", "property": "orbital make-up of the electronic states", "method": {"name": "r²SCAN+rVV10, with Löwdin's projections of the states", "program": "our DFT code", "known_error": "In our tests on 61 crystals, our DFT code and VASP agreed within 0.05 eV on a centre and 1 point on a share nine times in ten, but another choice of orbitals often changes a share by 10 to 60% of itself, and typically moves a centre by 0.1 eV, or by 0.3 for an early metal's d and 0.7 for a metal's p."}, "notes": ["Our DFT code projects the states on free atoms' orbitals, made orthogonal by Löwdin's method, and our own script averages over energy, so counts and shares are approximate.", "A shell's centre is the mean energy of the middle 80% of its filled states, over all its element's atoms, and its marks are the means around their 10% and 90% points. Its count includes its share of the bonds, so a formally empty shell has one too.", "Energies are from the valence-band top, and states are counted down to −12 eV. A shell may have gaps between its marks, so its centre is a mean and needn't be a level. Weight in a distant band can pull a mark far out, and the centre too.", "The shares of the highest filled and the lowest empty state are means over any states that are degenerate with them. Those within 0.3 eV can differ, since a flatter band nearby can outweigh that state.", "The rest of the states lies in shells that aren't named, such as most elements' outer s, or in no orbital, as between the atoms.", "The remaining notes are on the crystal's structure and ground state.", "In a crystal of molecules, the gap in r²SCAN+rVV10 was typically 35 to 45% narrower than by G₀W₀ in our tests."], "caution": "Some of these results are doubtful; see the notes after them.", "values": {"filled_shells": {"C 2p": {"electrons_per_atom": 2.7, "centre_eV": -5.16, "lower_mark_eV": -10.1, "upper_mark_eV": -1.1}, "H 1s": {"electrons_per_atom": 0.6, "centre_eV": -6.81, "lower_mark_eV": -10.6, "upper_mark_eV": -3.6}, "O 2p": {"electrons_per_atom": 4.8, "centre_eV": -4.34, "lower_mark_eV": -8.7, "upper_mark_eV": -1.4}, "N 2p": {"electrons_per_atom": 3.4, "centre_eV": -5.04, "lower_mark_eV": -10.2, "upper_mark_eV": -1.0}}, "shares_within_0.3_eV_of_the_valence_band_top_percent": {"C 2p": 71, "N 2p": 25, "O 2p": 4, "the rest": 1}, "shares_within_0.3_eV_of_the_conduction_band_bottom_percent": {"C 2p": 75, "O 2p": 12, "N 2p": 9, "the rest": 4}, "shares_of_the_highest_filled_state_percent": {"C 2p": 75, "N 2p": 22, "O 2p": 2, "the rest": 1}, "shares_of_the_lowest_empty_state_percent": {"C 2p": 74, "O 2p": 12, "N 2p": 10, "the rest": 4}}, "structure": {"cell": {"a": 4.879, "b": 10.746, "c": 14.354, "alpha": 82.58, "beta": 83.68, "gamma": 79.22}, "sites": [["C", "2i", 0.0238, 0.3225, 0.4546], ["C", "2i", 0.0201, 0.2602, 0.968], ["C", "2i", 0.0615, 0.0868, 0.7089], ["C", "2i", 0.0556, 0.3694, 0.9053], ["C", "2i", 0.0854, 0.1793, 0.6296], ["C", "2i", 0.0881, 0.8497, 0.4345], ["C", "2i", 0.1202, 0.7786, 0.5234], ["C", "2i", 0.1948, 0.3526, 0.518], ["C", "2i", 0.2281, 0.2821, 0.6049], ["C", "2i", 0.2216, 0.1517, 0.9586], ["C", "2i", 0.2257, 0.7345, 0.9627], ["C", "2i", 0.2475, 0.4931, 0.7882], ["C", "2i", 0.29, 0.3693, 0.8378], ["C", "2i", 0.3025, 0.8135, 0.587], ["C", "2i", 0.4536, 0.1507, 0.8913], ["C", "2i", 0.4917, 0.2589, 0.8315], ["H", "2i", -0.0041, 0.6213, 0.6134], ["H", "2i", 0.1602, 0.0732, 0.7741], ["H", "2i", 0.1954, 0.0653, 1.0039], ["H", "2i", 0.1886, 0.2787, 0.2079], ["H", "2i", 0.2306, 0.1293, 0.2479], ["H", "2i", 0.3038, 0.4323, 0.4975], ["H", "2i", 0.2879, 0.4778, 0.0724], ["H", "2i", 0.3631, 0.3054, 0.6526], ["H", "2i", 0.3385, 0.9967, 0.4163], ["H", "2i", 0.3763, 0.5345, 0.731], ["H", "2i", 0.3269, 0.7425, 0.2196], ["H", "2i", 0.4129, 0.8246, 0.8604], ["H", "2i", 0.3959, 0.9366, 0.1146], ["H", "2i", 0.4615, 0.7689, 0.7052], ["O", "2i", 0.2386, 0.8402, 0.9047], ["O", "2i", 0.3262, 0.7399, 0.668], ["O", "2i", 0.3295, 0.2011, 0.2226], ["O", "2i", 0.4039, 0.6381, 0.9599], ["O", "2i", 0.4229, 0.9045, 0.5648], ["N", "2i", 0.0116, 0.5615, 0.8215], ["N", "2i", 0.1028, 0.5135, 0.1074], ["N", "2i", 0.1112, 0.9888, 0.3052], ["N", "2i", 0.2006, 0.9503, 0.392]], "relaxed_in": "r²SCAN+rVV10", "starting_structure": "a measured one from the Crystallography Open Database"}, "ground_state": {"method": "r²SCAN+rVV10", "program": "our DFT code", "energy_above_hull_meV_per_atom": 207, "magnetic_order": "none"}, "notes_on_the_results": {"notes": ["What a shell has below the lowest energy that is counted, as in the 2s bands of N, O and F, is left out, so its count can be short. That limit may run through a band here, so the marks and centres of C 2p, H 1s and N 2p may depend on it.", "The remaining notes are on the crystal's structure and ground state.", "Its volume ends 5% smaller than in the measured structure from which it began. The calculation leaves out thermal and zero-point expansion."]}, "run_times": {"this_property": ["Our DFT code, r²SCAN+rVV10 single point with density of states (78 atoms, 54 k-points, 288-point k-mesh for the density of states): 4.5 min on 16 vCPUs (Intel Xeon)."]}}